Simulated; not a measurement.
{"fragment": "NH3", "formula": "H3N", "covered_by": "NH*, 6 in the cell, or 6.4 a nm²", "face": "NiAl(110)", "about": "Part of a network of reactions for the thermal atomic layer deposition of NiAl on itself. The slab was cut from the crystal at rev-vdW-DF2's lattice (a = 2.881 Å), and is 6.2 Å thick, with its lowest 50% of atoms held and Al and Ni outermost. In rev-vdW-DF2 it had the lowest surface energy of 8 endings of 5 low-index faces that aren't polar, each in its smallest cell, at chemical potentials midway between those of the film's equilibria with its two neighbouring solids. In rev-vdW-DF2's tests of this slab with Cl, CO and an adatom, a finer k-mesh than the energies' moved an energy of adsorption by up to 0.02 eV (1.2%), a wider cell (where the site was the same) by 0.01 eV (1.1%), and more held layers by 0.04 eV (2.9%), where the percentages are of those energies' mean size.", "method": "Plane-wave PAW DFT in our DFT code. rev-vdW-DF2 made the structures and vibrations, from starts that learned potentials proposed, and r²SCAN+rVV10, optB88-vdW and RPBE are single points on those structures. optB88-vdW is close kin to rev-vdW-DF2, so their agreement shows little. RPBE has no dispersion, so it binds large fragments too weakly, to the slab and to each other. A star marks what is adsorbed. Energies are electronic, with no zero-point energy unless they say so. PET-MAD ran with D3 dispersion. The slab is Al32Ni32, with its lowest 32 atoms held, in a cell of 0.94 nm² by 22.5 Å, with a dipole correction. Its k-mesh is 2×2 shifted for structures and 3×3 for energies, which are extrapolated from a Gaussian smearing of 0.2 eV. Each energy had a search for lower electronic states. rev-vdW-DF2's also tested for a magnet, and the other methods have spin only where it found one. In a bond or a structure the slab's atoms are marked (s) and the layer's (l), and z is from the slab's highest atom under the layer alone. Atoms count as bonded within 1.22 times the sum of their covalent radii plus 0.1 Å, and hollows of different stacking aren't told apart. Wavenumbers are with the slab held still, so by the reduced mass the stretch of a bond to one of its atoms is too low, by up to about half where that atom is much the lighter. The layer is held still too, so the stretch of a heavy atom's bond to one of its light atoms can be several times too low. The layer's copies are spectators, and whatever the equation names is added to them. Every structure has that same count, which stay whole on the slab but are arranged anew, and its energy is taken against the layer alone, as its own search arranged it, which needn't be the lowest way. What is added can squeeze the spectators into the rest of a small cell, which can cost more than on a wide face at this coverage. Only a metal atom that is added, bare or in a complex, may bond to spectators, and not if one of its ligands is their like. Any other bond to one counts as another species, and so as another step. Whether such a layer would form, or last at a process's temperature, isn't tested here.", "the_layer_alone_in_rev-vdW-DF2": {"copies_by_their_bonds": {"N to 2 Al and 1 Ni": 6}}, "known_errors": ["Against 9 binding energies of H, O and small molecules on Ru, Rh and Ir, derived from measurements, the mean absolute error was 0.33 eV (29% of the mean size) in rev-vdW-DF2, 0.49 (43%) in r²SCAN+rVV10, 0.33 (29%) in optB88-vdW and 0.29 (25%) in RPBE. In rev-vdW-DF2, all of them were too strong. RPBE's error is mostly that of NH₃ and two alkanes, which it binds too weakly or not at all. In rev-vdW-DF2, 7 differences between them of over 0.2 eV (0.61 on average) were 25% off, and 100% had the right sign. So rev-vdW-DF2 missed our pass mark (0.2 eV and 25%, with differences under 50% off and 85% right in sign). Trends between faces are barely tested. No measured case had a halogen, a precursor or a large ligand, or was on Mo or a compound.", "That check is of clean faces. Among spectators only two values were checked, water's binding among O on Ru and CO's barrier to burning among O on Rh (with 0.44 of a layer, against the measured 0.5), and the mean absolute error was 0.18 eV (20% of the mean size) in rev-vdW-DF2, 0.33 (37%) in r²SCAN+rVV10, 0.18 (21%) in optB88-vdW and 0.27 (30%) in RPBE. These are too few for a pass.", "A lower arrangement may exist. A fragment that is no step's reactant has seldom had such a start.", "Of 161 random states and tops on covered faces, a search twice as long from another seed found one lower by over 0.1 eV for 29 (18%), by 1.12 eV at most, and only a higher one for 25. It found one for 1 of the 2 that had none.", "In 14 random cases with no spin in the narrower cells, VASP's r²SCAN+rVV10 gave the saddles' heights over their two ends within 0.008 eV of this program's on average (1.0% of their mean size), and 0.04 eV at worst."], "search": "The learned potential PET-MAD relaxed 72 starts, and then 32 changes to the lowest. Another learned potential relaxed the lowest again. DFT relaxed 5 of the proposed structures.", "reaction": "NH3(g) → NH3*", "its_energy_eV": {"covered": {"rev-vdW-DF2": -0.59, "r²SCAN+rVV10": -0.6, "optB88-vdW": -0.68, "RPBE": -0.22, "range": "0.46 eV, 88% of their mean size (0.09 eV without RPBE)", "signs": "agree"}, "clean": {"rev-vdW-DF2": -0.88, "r²SCAN+rVV10": -0.98, "optB88-vdW": -0.88, "RPBE": -0.48}}, "rise_from_the_clean_face_eV": {"rev-vdW-DF2": 0.29, "r²SCAN+rVV10": 0.38, "optB88-vdW": 0.2, "RPBE": 0.26, "range": "0.18 eV, 64% of their mean size (0.18 eV without RPBE)", "signs": "agree"}, "in_rev-vdW-DF2": {"bonded": "N to 1 Al", "bonded_on_the_clean_face": "N to 1 Al", "bonds_to_the_slab_Å": {"N1–Al(s)": [2.1]}, "own_bonds_Å": {"N1–H2": 1.03, "N1–H3": 1.03, "N1–H4": 1.03}, "bader_charge_e": -0.05, "bader_charges_e": {"N1": -1.17, "H2": 0.38, "H3": 0.38, "H4": 0.35}, "work_function_eV": {"the_layer_alone": 3.47, "with_it": 2.57}, "wavenumbers_cm-1": "103 114 152 290 577 579 1172 1560 1590 3278 3402 3407", "to_the_nearest_spectators_Å": ["N1–N(l) 3.04", "N1–N(l) 3.04", "H3–N(l) 3.35"], "structure_Å": "N1 0.00 0.00 2.46; H2 0.00 1.03 2.46; H3 -0.98 -0.29 2.45; H4 0.43 -0.33 3.34; Al(s) 0.86 -0.59 0.65; N(l) 2.60 0.06 0.89; N(l) 0.87 -2.44 0.87; N(l) -3.66 0.86 0.80"}, "notes_on_the_results": {"doubts": ["NH3*, with the layer, moves an atom of the slab by about 1.08 Å, so it doesn't simply lie on the face as that was cut."]}, "run_times": ["a search for a fragment's layers with the learned potential PET-MAD (96 atoms): 1,318 s on 16 vCPUs (AMD EPYC).", "anneals by molecular dynamics, and relaxations with a learned potential, and not DFT (76 atoms): 93 s on one shared H100.", "relaxations with a learned potential, and not DFT, 2 runs (76 to 80 atoms): 1 s each on one shared H100.", "rev-vdW-DF2 relaxation of a slab in our DFT code, 10 runs (76 to 80 atoms): 26 to 194 s each on 16 vCPUs (AMD EPYC, Intel Xeon).", "rev-vdW-DF2 single point on a slab in our DFT code, with a search for lower electronic states, 3 runs (76 to 80 atoms): 14 to 202 s each on 16 vCPUs (AMD EPYC, Intel Xeon).", "a search for a fragment's poses with the learned potential PET-MAD (68 atoms): 66 s on 16 vCPUs (AMD EPYC).", "a search for a fragment's poses among spectators with the learned potential PET-MAD (80 atoms): 308 s on 16 vCPUs (Intel Xeon).", "r²SCAN+rVV10 single point on a slab in our DFT code, with a search for lower electronic states, 2 runs (76 to 80 atoms): 74 to 191 s each on 16 vCPUs (AMD EPYC, Intel Xeon).", "optB88-vdW single point on a slab in our DFT code, with a search for lower electronic states, 2 runs (76 to 80 atoms): 23 to 62 s each on 16 vCPUs (AMD EPYC).", "RPBE single point on a slab in our DFT code, with a search for lower electronic states, 2 runs (76 to 80 atoms): 21 to 26 s each on 16 vCPUs (AMD EPYC, Intel Xeon).", "rev-vdW-DF2 force constants of an adsorbate by finite differences in our DFT code (80 atoms): 454 s on 16 vCPUs (Intel Xeon)."]}